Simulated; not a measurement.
{"title": "Selective deposition: binding and first reactions of Hf(NMe₂)₄ [tetrakis(dimethylamido)hafnium] on AlN(0001), with NH₂ on three in four of the top Al atoms and NH₃ on the rest", "notation": "A star marks what is bound to the surface. NMe₂ is dimethylamido.", "series": [{"series": "Selective deposition: Hf(NMe₂)₄ [tetrakis(dimethylamido)hafnium] on each surface", "what_changes": "the surface"}, {"series": "Selective deposition: each precursor on AlN(0001), with NH₂ on three in four of the top Al atoms and NH₃ on the rest", "what_changes": "the precursor"}], "method": {"slab": "The slab was cut from the bulk crystal, with 4 bilayers, and H on three in four of the back's N atoms, which fills its bands. The lowest 2 bilayers and those H are held. The best arrangements from annealing with the learned potential PET-MAD-S were at most 0.01 eV lower in DFT. For this record DFT relaxed all but the 57 held atoms of the slab's 144 (Al₄₈N₆₀H₃₆), in a periodic cell of 10.75 by 10.75 Å at 120° (1.00 nm²) that is 35 Å high.", "dft": "Plane-wave PAW DFT, with a cutoff of 510 eV (around which the plane waves fade out), the Γ point alone, Gaussian smearing of 0.01 eV and a dipole correction. Each gas is one molecule in a box, at the same cutoff. Structures were converged on r²SCAN+rVV10's own forces, to 0.03 eV/Å unless a doubt says otherwise, by our optimiser, in which a learned potential only chooses the next point. Each energy is then a single point with a search for lower electronic states, magnetic ones included. The values in HSE06-D3(BJ), optB88-vdW, rev-vdW-DF2 and ωB97M-V are such single points on r²SCAN+rVV10's structures, and not those methods' own minima or saddles.", "search_for_poses": "Poses of the whole molecule were proposed by the learned potential PET-MAD-S 1.6.0 and another learned potential, from 240 starts and by brief heating. DFT relaxed 7 of the lowest. The bound state is the lowest that stayed whole, of those and of the reactions' own starts, and a lower one may exist.", "search_for_reactions": "The sorts of reaction were chosen by rule, from the molecule's groups and the face's sites. Each was searched with the potential PET-MAD (PET-MAD-S 1.6, learned from r²SCAN without spin), with D3(BJ) added, from many docked starts at a few sites of each kind and from the lowest poses, by climbing from half-made bonds and by driving them. A second search with a learned potential proposed further paths. DFT followed the likeliest paths of the likeliest sorts, going by their tops and by how firmly their products are held. A product is its own path's, and a lower one may lie at another site. A saddle has a negative curvature in DFT, and was followed down on both sides. No barrier was searched for between the gas, the bound state and a path's own start. A lower path, or another reaction altogether, may exist.", "warnings": "The optimiser's points go through the program's interface for dynamics, which can warn of a trajectory's energy whenever the search jumps to an unrelated structure. A real change of electronic state at a given structure shows against its single point, and is then listed as a doubt.", "states": "All of these are r²SCAN+rVV10's, unless a key names another method. An atom's number is its place in the cell, and a bonded neighbour is any atom within about 1.3 times the sum of the covalent radii, which at a saddle can be a mere contact. Energies count from the surface before the step, with any arriving gas far away. An imaginary wavenumber is from DFT's curvature along a direction that the optimiser's model gave, so its size is a lower limit. A slab's gap and edges are those of the whole thin slab at its k-points, surface states and underside included, so they aren't the material's own. Where a molecule has no bound empty level, its LUMO is a state of its box. The dipole is the whole cell's, and is positive where its positive end is on top. Lists of vibrations hold the other atoms still, and so can give a smaller imaginary one. Positions are those of the molecule and the atoms that hold it, with the vacuum along +z."}, "known_errors": ["This method's transition states missed our check against measurements: r²SCAN+rVV10 put 18 of 19, mostly of small molecules on silicon and metals, lower against the gas than experiments do, and was off by 0.38 eV on average (76% of their mean size, or 3.7 decades in a rate at 250 °C), and rev-vdW-DF2 by 0.30 eV (59%). A second check judged r²SCAN+rVV10's mean errors by pass marks that we fixed beforehand. Its measurements are mostly of small molecules, and its desorptions mostly of weakly bound ones, near 200 K. The 55 free-energy barriers to desorption from metals were 22% off, mostly too high, which passes, but is no better than guessing one value for all (rev-vdW-DF2 was 30% off, mostly too low, and misses). Without Au and Ag r²SCAN+rVV10's error is 32%, which would miss. The 31 on bare oxides and graphite were 18% off, which passes (rev-vdW-DF2 was 29% off, and misses). The 20 prefactors of desorption were 1.5 decades off, mostly too high, which only just passes, but is no better than guessing one value for all. The 16 free-energy barriers to a first reaction on metals were 26% off, mostly too low, which misses (rev-vdW-DF2 was 26% off, mostly too low, and misses). The 14 free-energy barriers to a layer's decomposition on metals were 51% off, mostly too high, which misses, and is no better than guessing one value for all (rev-vdW-DF2 was 50% off, and misses). The worst was four times too high, in a perfect layer that left its fragments no free site, and 3 more layers gave no value. The 10 chances that a precursor reacts at a collision were 4.2 decades off, too high in 8, which misses, and is no better than guessing one value for all (rev-vdW-DF2 was 4.0 decades off, too high in 8, and misses). About half of those references are our estimates from the dose that saturates a face, whereas the calculation is for its best site. The 12 chances that H₂ or CH₄ reacts at a collision with a metal were 1.6 decades off, too high in 12, which passes (rev-vdW-DF2 was 1.0 decades off, too high in 10, and passes). The 43 full layers' densities were 27% off, which misses. On metals the outcome was right for 42 of 43 molecules that react on heating, and 18 of 27 that leave whole, which misses. Another 5 of its slowest cases hadn't ended. No rate was checked for a precursor of Mo, Ru or Hf, on a native oxide, or for any precursor on a layer.", "In r²SCAN+rVV10, 39 bound states moved by 0.02 eV on average (1% of the binding), and by 0.2 eV at most. The tops of 34 fastest reactions moved by 0.11 eV (11% of the barrier): four were lower by 0.1 to 0.5 eV, and three were higher, the worst by 0.8 and 1.2 eV. Once a slower reaction's top fell by 0.5 eV, which made it the fastest. Both searches share their potentials and their rules for sites, so they can miss the same path.", "Outside the rates, energies are electronic ones, extrapolated to no smearing, with no zero-point, thermal or entropy terms and no spin–orbit coupling. They hold for this slab and coverage, and the slab's size wasn't varied for this case.", "The face is one ideal slab, without steps, defects or impurities other than any that its description names, and it carries one such molecule in each cell.", "These are calculated steps on ideal slabs, and no forecast of whether or where a film grows, even where the methods agree. A rule that we built on such steps called 22 of 50 published cases of selective deposition rightly (44%), where always saying “no selectivity” gets 25."], "doubts": ["Some of these results are doubtful; see the notes after them."], "binding": {"value": {"quantity": "adsorption energy, which is negative where it binds. With its sign turned it's the barrier to desorption, if none lies in the way of adsorption", "eV": {"r²SCAN+rVV10": -0.78, "HSE06-D3(BJ)": -0.8, "optB88-vdW": -0.98, "rev-vdW-DF2": -0.64, "ωB97M-V": -0.89}, "agreement": "The slab's 5 methods with dispersion agree on the sign, and span 0.34 eV, or 44% of r²SCAN+rVV10's value."}, "relaxed_poses_above_the_lowest_in_r²SCAN+rVV10_eV": "0.00, 0.03, 0.04, 0.04, 0.06, 0.06, 0.08. These are the relaxations' own energies, before any search for a lower magnetic state.", "held_by": "no bond or hydrogen bond, going by distances", "shortest_distances_Å": {"its H to the face's H": 2.07}, "states": {"the surface alone": {"bonded_neighbours_Å": {"H128": "N126 1.01", "H141": "N139 1.01"}, "bader_charges_e": {"H128": 0.36, "H141": 0.34}, "gap_eV": {"r²SCAN+rVV10": 2.89, "HSE06-D3(BJ)": 3.47}, "band_edges_from_the_vacuum_eV": {"r²SCAN+rVV10": {"highest_filled": -5.23, "lowest_empty": -2.34}, "HSE06-D3(BJ)": {"highest_filled": -5.87, "lowest_empty": -2.4}}, "dipole_e_Å": -0.85}, "the free molecule": {"bonded_neighbours_Å": {"Hf145": "N174 2.03, N147 2.03, N156 2.03, N165 2.04", "H172": "C166 1.10", "H178": "C173 1.10"}, "bader_charges_e": {"Hf145": 2.4, "H172": -0.02, "H178": -0.02}, "homo_lumo_gap_eV": {"r²SCAN+rVV10": 4.44, "HSE06-D3(BJ)": 4.79}}, "the bound molecule": {"bonded_neighbours_Å": {"H128": "N126 1.01", "H141": "N139 1.01", "Hf145": "N156 2.02, N165 2.04, N147 2.04, N174 2.05", "H172": "C166 1.10", "H178": "C173 1.10"}, "bader_charges_e": {"H128": 0.36, "H141": 0.35, "Hf145": 2.39, "H172": -0.01, "H178": -0.02, "sum over the atoms from the gas": 0.0}, "gap_eV": {"r²SCAN+rVV10": 2.08, "HSE06-D3(BJ)": 2.6}, "dipole_e_Å": -0.93}}, "vibrations": {"method": "r²SCAN+rVV10, harmonic, with imaginary wavenumbers written as negative", "moving_atoms": "C8H24HfN4", "zero_point_energy_less_the_reactants_eV": 0.05, "wavenumbers_per_cm": [3077, 3072, 3071, 3071, 3047, 3031, 3013, 3013, 2990, 2989, 2976, 2970, 2966, 2965, 2957, 2945, 2934, 2928, 2925, 2923, 2922, 2918, 2917, 2911, 1513, 1512, 1510, 1507, 1494, 1493, 1491, 1490, 1479, 1476, 1475, 1473, 1466, 1461, 1455, 1454, 1453, 1451, 1449, 1448, 1429, 1428, 1425, 1422, 1281, 1277, 1273, 1271, 1172, 1171, 1167, 1162, 1151, 1149, 1147, 1143, 1101, 1098, 1097, 1095, 1080, 1080, 1079, 1078, 984, 960, 952, 945, 537, 532, 528, 523, 348, 338, 330, 308, 300, 295, 288, 282, 279, 260, 254, 240, 233, 230, 219, 190, 180, 162, 153, 145, 135, 121, 113, 103, 98, 96, 89, 79, 42, 38, 32, 29, 20, 13, 9]}, "positions_Å": "N126 4.53 4.51 16.93; H128 5.05 5.21 17.45; N139 -3.69 6.24 16.93; H141 -2.88 6.68 17.35; Hf145 1.03 4.43 20.86; C146 0.67 3.62 23.87; N147 1.27 4.50 22.89; C148 2.05 5.54 23.52; H149 1.44 3.14 24.50; H150 -0.01 4.16 24.54; H151 0.10 2.83 23.39; H152 1.44 6.18 24.17; H153 2.54 6.18 22.78; H154 2.85 5.11 24.15; C155 -1.09 2.44 20.90; N156 0.30 2.58 20.48; C157 0.85 1.32 20.06; H158 -1.20 1.68 21.69; H159 -1.47 3.38 21.31; H160 -1.75 2.16 20.07; H161 1.86 1.44 19.67; H162 0.24 0.86 19.27; H163 0.89 0.60 20.90; C164 0.14 7.25 20.77; N165 -0.26 5.92 20.34; C166 -1.67 5.90 20.00; H167 1.17 7.26 21.13; H168 -0.49 7.62 21.60; H169 0.07 7.98 19.95; H170 -1.96 4.92 19.61; H171 -2.30 6.13 20.87; H172 -1.89 6.64 19.23; C173 3.59 6.11 19.98; N174 2.92 4.84 20.18; C175 3.86 3.79 20.55; H176 2.89 6.87 19.62; H177 4.05 6.48 20.91; H178 4.40 6.02 19.24; H179 4.48 4.09 21.41; H180 3.33 2.88 20.83; H181 4.53 3.54 19.72"}, "reactions": [{"sort": "exchange of its NMe₂ with the face's N–H", "equation": "N–H* + Hf(NMe₂)₄ → N–Hf(NMe₂)₃* + HNMe₂", "reacting_bonds": {"where_the_path's_search_began": "at an NH₂ bonded to one Al, with the proton of a neighbour, an NH₃ bonded to one Al", "bonds_to_form": ["H123–N147", "Hf145–N136"], "bonds_to_break": ["N122–H123"], "pairs_that_the_search_drew_together": ["H137–N122"], "bonds_free_to_break_or_stay": ["Hf145–N147", "N136–H137"]}, "outcome": "One saddle was found on the path.", "doubts": ["Some of these results are doubtful; see the notes after them."], "values": [{"quantity": "barrier, from the bound molecule to the highest saddle", "eV": {"r²SCAN+rVV10": 0.66, "HSE06-D3(BJ)": 0.74, "optB88-vdW": 0.77, "rev-vdW-DF2": 0.78, "ωB97M-V": 0.71}, "agreement": "The slab's 5 methods with dispersion span 0.12 eV, or 18% of r²SCAN+rVV10's value."}, {"quantity": "energy of the highest saddle, from the reactants apart", "eV": {"r²SCAN+rVV10": -0.13, "HSE06-D3(BJ)": -0.06, "optB88-vdW": -0.21, "rev-vdW-DF2": 0.14, "ωB97M-V": -0.19}, "agreement": "The slab's 5 methods with dispersion disagree on the sign, and span 0.35 eV, or 269% of r²SCAN+rVV10's value."}, {"quantity": "energy of the path's last minimum, from the reactants apart. It lies near or above the products apart, and no barrier between the two is known", "eV": {"r²SCAN+rVV10": -0.15, "HSE06-D3(BJ)": -0.1, "optB88-vdW": -0.25, "rev-vdW-DF2": 0.12, "ωB97M-V": -0.28}, "agreement": "The slab's 5 methods with dispersion disagree on the sign, and span 0.40 eV, or 267% of r²SCAN+rVV10's value."}, {"quantity": "reaction energy with the by-product in the gas, from the reactants apart", "eV": {"r²SCAN+rVV10": -1.3, "HSE06-D3(BJ)": -1.4, "optB88-vdW": -1.22, "rev-vdW-DF2": -0.94, "ωB97M-V": -1.63}, "agreement": "The slab's 5 methods with dispersion agree on the sign, and span 0.69 eV, or 53% of r²SCAN+rVV10's value."}], "states": [{"state": "the path's start", "is": "a minimum", "energy_eV": -0.76, "lengths_Å": {"H123–N147": 2.81, "Hf145–N136": 3.46, "N122–H123": 1.02, "H137–N122": 2.77, "Hf145–N147": 2.04, "N136–H137": 1.02}, "bonded_neighbours_Å": {"N122": "H123 1.02, H124 1.04, H125 1.04, Al90 1.93", "H123": "N122 1.02", "N136": "H138 1.01, H137 1.02, Al94 1.87", "H137": "N136 1.02", "Hf145": "N147 2.04, N165 2.04, N156 2.05, N174 2.06, C155 2.86", "N147": "C146 1.44, C148 1.45, Hf145 2.04"}, "bader_charges_e": {"N122": -1.43, "H123": 0.43, "N136": -1.55, "H137": 0.38, "Hf145": 2.4, "N147": -1.25, "sum over the atoms from the gas": 0.01}, "gap_eV": {"r²SCAN+rVV10": 1.83, "HSE06-D3(BJ)": 2.35}, "dipole_e_Å": -1.0}, {"state": "the saddle", "is": "a saddle", "energy_eV": -0.13, "lengths_Å": {"H123–N147": 1.22, "Hf145–N136": 2.54, "N122–H123": 1.39, "H137–N122": 2.6, "Hf145–N147": 2.23, "N136–H137": 1.03}, "angles_deg": {"N122–H123–N147": 162, "Hf145–N147–H123": 112, "N147–Hf145–N136": 81, "H137–N136–Hf145": 89}, "imaginary_wavenumber_per_cm": 575, "bonded_neighbours_Å": {"N122": "H125 1.03, H124 1.03, Al90 1.88", "H123": "N147 1.22", "N136": "H138 1.03, H137 1.03, Al94 1.98, Hf145 2.54", "H137": "N136 1.03", "Hf145": "N156 2.04, N174 2.04, N165 2.09, N147 2.23, N136 2.54", "N147": "H123 1.22, C146 1.47, C148 1.48, Hf145 2.23"}, "bader_charges_e": {"N122": -1.53, "H123": 0.48, "N136": -1.57, "H137": 0.38, "Hf145": 2.44, "N147": -1.2}, "gap_eV": {"r²SCAN+rVV10": 1.99, "HSE06-D3(BJ)": 2.51}, "dipole_e_Å": -0.84}, {"state": "the path's end", "is": "a minimum", "energy_eV": -0.15, "lengths_Å": {"H123–N147": 1.1, "Hf145–N136": 2.53, "N122–H123": 1.6, "H137–N122": 2.54, "Hf145–N147": 2.27, "N136–H137": 1.03}, "bonded_neighbours_Å": {"N122": "H125 1.03, H124 1.03, Al90 1.86", "H123": "N147 1.10", "N136": "H137 1.03, H138 1.03, Al94 2.00, Hf145 2.53", "H137": "N136 1.03", "Hf145": "N156 2.03, N174 2.03, N165 2.09, N147 2.27, N136 2.53", "N147": "H123 1.10, C146 1.48, C148 1.48, Hf145 2.27"}, "bader_charges_e": {"N122": -1.55, "H123": 0.48, "N136": -1.56, "H137": 0.37, "Hf145": 2.44, "N147": -1.19}, "gap_eV": {"r²SCAN+rVV10": 2.21, "HSE06-D3(BJ)": 2.75}, "dipole_e_Å": -0.71}, {"state": "the surface after the step", "is": "a minimum", "lengths_Å": {"Hf145–N136": 2.37, "H137–N122": 3.53, "N136–H137": 1.02}, "bonded_neighbours_Å": {"N122": "H124 1.02, H125 1.03, Al90 1.90, Hf145 2.32", "N136": "H137 1.02, H138 1.02, Al94 1.90, Hf145 2.37", "H137": "N136 1.02", "Hf145": "N165 2.09, N156 2.10, N174 2.13, N122 2.32, N133 2.36, N136 2.37"}, "bader_charges_e": {"N122": -1.56, "N136": -1.54, "H137": 0.38, "Hf145": 2.55}, "gap_eV": {"r²SCAN+rVV10": 1.82, "HSE06-D3(BJ)": 2.3}, "band_edges_from_the_vacuum_eV": {"r²SCAN+rVV10": {"highest_filled": -4.73, "lowest_empty": -2.91}, "HSE06-D3(BJ)": {"highest_filled": -5.32, "lowest_empty": -3.01}}, "dipole_e_Å": -1.17, "other_bonds_since_the_reactants": "N122–Hf145 and N133–Hf145 formed"}, {"state": "the leaving gas", "is": "a molecule of C₂H₇N", "lengths_Å": {"H123–N147": 1.01}, "bonded_neighbours_Å": {"H123": "N147 1.01", "N147": "H123 1.01, C146 1.45, C148 1.45"}, "bader_charges_e": {"H123": 0.34, "N147": -1.03}, "homo_lumo_gap_eV": {"r²SCAN+rVV10": 5.15, "HSE06-D3(BJ)": 5.6}}], "vibrations_at_its_top": {"method": "r²SCAN+rVV10, harmonic, with imaginary wavenumbers written as negative", "moving_atoms": "C8H29HfN6", "zero_point_energy_less_the_reactants_eV": 0.01, "wavenumbers_per_cm": [3316, 3293, 3176, 3168, 3127, 3111, 3107, 3089, 3078, 3075, 3068, 3061, 3055, 3053, 2980, 2979, 2975, 2972, 2965, 2964, 2946, 2932, 2927, 2924, 2921, 2918, 2914, 2900, 1720, 1624, 1586, 1542, 1516, 1513, 1505, 1503, 1501, 1498, 1491, 1489, 1486, 1484, 1473, 1471, 1468, 1463, 1456, 1455, 1452, 1452, 1449, 1444, 1425, 1423, 1420, 1415, 1273, 1269, 1265, 1244, 1177, 1162, 1156, 1153, 1147, 1143, 1141, 1135, 1113, 1103, 1095, 1091, 1089, 1078, 1077, 1075, 1072, 1051, 1048, 1038, 971, 952, 947, 898, 734, 639, 564, 540, 535, 532, 515, 456, 439, 366, 364, 357, 347, 323, 313, 308, 304, 293, 283, 274, 270, 263, 259, 245, 236, 228, 224, 216, 201, 183, 177, 164, 157, 143, 134, 125, 122, 103, 96, 91, 77, 70, 63, 57, 42, 39, 25, -577]}, "positions_Å": {"the saddle": "Al90 4.48 1.55 15.05; Al94 7.17 3.11 15.12; N122 4.49 1.39 16.93; H123 4.85 1.97 18.14; H124 3.60 0.91 17.15; H125 5.22 0.68 17.04; N136 7.05 3.03 17.09; H137 6.10 3.43 17.10; H138 6.88 2.02 17.17; Hf145 7.07 3.11 19.64; C146 3.86 2.74 19.83; N147 5.10 2.12 19.32; C148 5.16 0.69 19.73; H149 2.99 2.14 19.54; H150 3.86 2.86 20.91; H151 3.74 3.73 19.39; H152 5.41 0.56 20.78; H153 5.91 0.19 19.11; H154 4.20 0.20 19.53; C155 5.98 5.80 20.18; N156 7.20 5.14 19.74; C157 8.32 6.03 19.90; H158 5.75 6.67 19.55; H159 5.12 5.12 20.13; H160 6.06 6.14 21.22; H161 9.24 5.61 19.48; H162 8.51 6.27 20.96; H163 8.15 6.98 19.38; C164 5.77 2.35 22.64; N165 6.69 2.90 21.68; C166 7.80 3.50 22.41; H167 4.92 1.86 22.18; H168 5.37 3.14 23.31; H169 6.26 1.61 23.30; H170 8.54 3.94 21.75; H171 7.45 4.30 23.08; H172 8.33 2.75 23.03; C173 8.88 0.71 20.10; N174 8.83 2.10 19.71; C175 10.13 2.72 19.91; H176 7.92 0.22 19.95; H177 9.62 0.16 19.50; H178 9.15 0.59 21.16; H179 10.11 3.78 19.64; H180 10.46 2.65 20.96; H181 10.90 2.24 19.29", "the surface after the step": "Al90 4.48 1.54 15.06; Al94 7.15 3.09 15.04; N122 4.48 1.55 16.96; H124 4.06 2.45 17.18; H125 3.73 0.89 17.18; N133 7.18 0.07 16.94; N136 7.16 3.00 16.94; H137 7.05 3.96 17.25; H138 8.14 2.78 17.14; Hf145 6.20 1.52 18.52; C155 4.19 3.23 20.09; N156 5.49 3.27 19.45; C157 6.10 4.54 19.76; H158 3.56 4.07 19.76; H159 3.65 2.31 19.86; H160 4.26 3.30 21.19; H161 7.05 4.67 19.24; H162 6.30 4.65 20.83; H163 5.45 5.39 19.47; C164 3.70 -0.17 19.68; N165 5.12 0.08 19.59; C166 5.76 -0.81 20.56; H167 3.13 0.41 18.95; H168 3.32 0.07 20.68; H169 3.46 -1.23 19.51; H170 6.82 -0.60 20.66; H171 5.30 -0.70 21.55; H172 5.65 -1.87 20.27; C173 8.86 0.07 19.69; N174 8.09 1.28 19.46; C175 8.75 2.36 20.16; H176 8.41 -0.80 19.20; H177 9.90 0.17 19.34; H178 8.92 -0.17 20.76; H179 8.23 3.31 20.02; H180 8.80 2.18 21.25; H181 9.79 2.49 19.82"}, "notes_on_the_results": {"doubts": ["A neighbouring proton served, and at the path's end its group hasn't got the reacting group's own in return.", "In the saddle the molecule comes within 2.9 Å of its periodic image, so the values are those of a crowded layer."]}}], "rates": {"about": "Rates are by transition-state theory, from each named method's energies on r²SCAN+rVV10's structures, with a value for each temperature. The spread is the range of the methods' logarithms. rev-vdW-DF2 and optB88-vdW are close kin, so their agreement shows little. Gases are ideal, with their translation, rigid rotation, symmetry number and spin. Calculated vibrations are r²SCAN+rVV10's harmonic ones, of the whole molecule and of the surface's light atoms that it engages. A small imaginary one counts as real, and any under 50 cm⁻¹ is raised to that. Every site is taken to cover 0.2 nm², to match the calculated one, to ignore its neighbours and to trap each molecule that strikes it while it's empty. Desorption follows from that by detailed balance. “At once” marks a constant over kT/h, about 10¹³ s⁻¹, where this theory fails and no spread is given. A reaction's rate is how fast an unreacted site is converted for good, if that were its only reaction. A product can fall back until its by-product leaves, or until a further step uses it up, which is assumed to take a second. Only the time that a site spends unreacted is counted, so a rate can exceed that step's. The rate includes the wait for a molecule, so it can't exceed the collisions, and methods that all reach that limit may still differ on the barrier. Tunnelling, other conformers and a weakly bound molecule's free gliding are left out, so the spread isn't the whole error. These are single steps on an ideal face, and not rates of growth.", "celsius": [150, 250, 350, 450], "gas_pressure_Pa": 10, "log10_collisions_with_a_site_per_second": [4.1, 4.1, 4.0, 4.0], "the_whole_molecule": {"vibrations": "calculated", "entropy_of_adsorption_J_per_mol_K_at_250_C_and_1_bar": -230, "desorption": {"log10_rate_constant_per_second": {"r²SCAN+rVV10": [11.8, "at once", "at once", "at once"], "rev-vdW-DF2": ["at once", "at once", "at once", "at once"], "optB88-vdW": [9.5, 11.5, 12.8, "at once"], "HSE06-D3(BJ)": [11.6, "at once", "at once", "at once"], "ωB97M-V": [10.6, 12.4, "at once", "at once"]}}, "log10_share_of_sites_taken_if_it_did_not_react": {"r²SCAN+rVV10": [-7.7, -9.3, -10.4, -11.1], "rev-vdW-DF2": [-9.4, -10.7, -11.6, -12.1], "optB88-vdW": [-5.3, -7.4, -8.8, -9.7], "HSE06-D3(BJ)": [-7.5, -9.1, -10.2, -11.0], "ωB97M-V": [-6.4, -8.3, -9.5, -10.4], "spread": [4.1, 3.3, 2.8, 2.4]}}, "reactions": [{"equation": "N–H* + Hf(NMe₂)₄ → N–Hf(NMe₂)₃* + HNMe₂", "vibrations": "calculated", "over_its_transition_state_from_the_bound_molecule": {"log10_prefactor_per_second_at_250_C": 11.1, "arrhenius_activation_energy_eV_at_250_C": {"r²SCAN+rVV10": 0.58, "rev-vdW-DF2": 0.7, "optB88-vdW": 0.7, "HSE06-D3(BJ)": 0.66, "ωB97M-V": 0.63}, "log10_rate_constant_per_second": {"r²SCAN+rVV10": [4.2, 5.5, 6.4, 7.1], "rev-vdW-DF2": [2.8, 4.4, 5.5, 6.2], "optB88-vdW": [2.8, 4.4, 5.5, 6.3], "HSE06-D3(BJ)": [3.2, 4.7, 5.8, 6.5], "ωB97M-V": [3.6, 5.0, 6.0, 6.7], "spread": [1.4, 1.1, 0.9, 0.9]}}, "log10_reverse_rate_constant_per_second": {"r²SCAN+rVV10": ["at once", "at once", "at once", "at once"], "rev-vdW-DF2": ["at once", "at once", "at once", "at once"], "optB88-vdW": ["at once", "at once", "at once", "at once"], "HSE06-D3(BJ)": ["at once", "at once", "at once", "at once"], "ωB97M-V": [12.6, 12.7, 12.7, 12.8]}, "log10_chance_that_a_colliding_molecule_reacts_before_it_leaves": {"r²SCAN+rVV10": [-8.2, -8.2, -8.2, -8.2], "rev-vdW-DF2": [-11.4, -10.8, -10.4, -10.0], "optB88-vdW": [-7.1, -7.3, -7.4, -7.5], "HSE06-D3(BJ)": [-8.8, -8.7, -8.6, -8.5], "ωB97M-V": [-7.0, -7.3, -7.5, -7.7], "spread": [4.4, 3.5, 3.0, 2.5]}, "log10_rate_per_site_per_second": {"r²SCAN+rVV10": [-4.1, -4.2, -4.2, -4.1], "rev-vdW-DF2": [-7.3, -6.7, -6.3, -6.0], "optB88-vdW": [-2.9, -3.2, -3.4, -3.5], "HSE06-D3(BJ)": [-4.7, -4.6, -4.6, -4.5], "ωB97M-V": [-2.8, -3.2, -3.5, -3.7], "spread": [4.5, 3.5, 2.9, 2.5]}}]}, "notes_on_the_results": {"doubts": ["The slab is undoped, so the field of the crystal's spontaneous polarisation isn't screened by carriers. Its lowest empty level lies at its back, which narrows its gap and can take an adsorbate's electron."]}, "run_times": ["placing of the adsorbate's starts, by geometry alone: 10 s on 4 vCPUs (AMD EPYC).", "relaxations with a learned potential, and not DFT, 2 runs (181 atoms): 2 to 92 s each on one shared H100.", "anneals by molecular dynamics, and relaxations with a learned potential, and not DFT, 2 runs (171 to 181 atoms): 41 to 53 s each on one shared H100.", "search for poses with the learned potential PET-MAD-S 1.6.0 and D3 (181 atoms): 2,708 s on 16 vCPUs (AMD EPYC).", "r²SCAN+rVV10 relaxation, with the learned potential PET-MAD choosing the steps, 12 runs (144 to 181 atoms): 27 to 284 s each on 16 vCPUs (AMD EPYC, Intel Xeon).", "r²SCAN+rVV10 single point, with a search for lower electronic states, 9 runs (144 to 181 atoms): 37 to 85 s each on 16 vCPUs (AMD EPYC).", "r²SCAN+rVV10 relaxation of a molecule in the DFT code, with the learned potential PET-MAD choosing the steps (37 atoms): 169 s on 16 vCPUs (AMD EPYC).", "r²SCAN+rVV10 single point of a molecule in the DFT code, with a search for lower electronic states (37 atoms): 47 s on 16 vCPUs (AMD EPYC).", "search for the step's paths with the learned potential PET-MAD and D3(BJ) (181 atoms): 6,437 s on 16 vCPUs (Intel Xeon).", "first guesses at the step's saddles with the learned potential PET-MAD and D3(BJ) (181 atoms): 689 s on 16 vCPUs (Intel Xeon).", "searches for saddles and their ends with a learned potential, and not DFT, 3 runs (181 atoms): 37 to 297 s each on one shared H100.", "turning groups about their bonds, with no energies: 3 s on 4 vCPUs (Intel Xeon).", "checks of the proposed structures with the learned potential PET-MAD and D3(BJ) (181 atoms): 441 s on 8 vCPUs (AMD EPYC).", "r²SCAN+rVV10 search for saddles and their ends in the DFT code, with the learned potential PET-MAD choosing the steps (181 atoms): 1,619 s on 16 vCPUs (AMD EPYC).", "r²SCAN+rVV10 relaxation of a molecule in the DFT code, with the learned potential PET-MAD choosing the steps (10 atoms): 21 s on 8 vCPUs (AMD EPYC).", "r²SCAN+rVV10 single point of a molecule in the DFT code, with a search for lower electronic states (10 atoms): 17 s on 8 vCPUs (AMD EPYC).", "rev-vdW-DF2 single point of a molecule in the DFT code, with a search for lower electronic states (37 atoms): 23 s on 16 vCPUs (AMD EPYC).", "optB88-vdW single point of a molecule in the DFT code, with a search for lower electronic states (37 atoms): 24 s on 16 vCPUs (AMD EPYC).", "HSE06-D3(BJ) single point of a molecule in the DFT code, with a search for lower electronic states (37 atoms): 11 s on one H200.", "ωB97M-V single point of a molecule in the DFT code, with a search for lower electronic states (37 atoms): 20 s on one H200.", "rev-vdW-DF2 single point of a molecule in the DFT code, with a search for lower electronic states (10 atoms): 14 s on 8 vCPUs (AMD EPYC).", "optB88-vdW single point of a molecule in the DFT code, with a search for lower electronic states (10 atoms): 11 s on 8 vCPUs (AMD EPYC).", "HSE06-D3(BJ) single point of a molecule in the DFT code, with a search for lower electronic states (10 atoms): 18 s on 8 vCPUs (AMD EPYC).", "ωB97M-V single point of a molecule in the DFT code, with a search for lower electronic states (10 atoms): 40 s on 8 vCPUs (AMD EPYC).", "rev-vdW-DF2 single point, with a search for lower electronic states, 2 runs (144 to 181 atoms): 32 to 40 s each on 16 vCPUs (AMD EPYC).", "optB88-vdW single point, with a search for lower electronic states, 2 runs (144 to 181 atoms): 30 to 38 s each on 16 vCPUs (AMD EPYC).", "HSE06-D3(BJ) single point, with a search for lower electronic states, 2 runs (144 to 181 atoms): 16 to 22 s each on one H200.", "ωB97M-V single point, with a search for lower electronic states, 2 runs (144 to 181 atoms): 22 to 28 s each on one H200.", "rev-vdW-DF2 single points on 4 structures in the DFT code, with a search for lower electronic states (181 atoms): 165 s on 16 vCPUs (AMD EPYC).", "optB88-vdW single points on 4 structures in the DFT code, with a search for lower electronic states (181 atoms): 164 s on 16 vCPUs (AMD EPYC).", "HSE06-D3(BJ) single points on 4 structures in the DFT code, with a search for lower electronic states (181 atoms): 58 s on one H200.", "ωB97M-V single points on 4 structures in the DFT code, with a search for lower electronic states (181 atoms): 81 s on one H200.", "r²SCAN+rVV10 force constants by finite differences in the DFT code, 17 runs (37 to 181 atoms): 272 to 1,936 s each on 16 vCPUs (AMD EPYC).", "r²SCAN+rVV10 force constants by finite differences in the DFT code (10 atoms): 174 s on 8 vCPUs (AMD EPYC)."]}